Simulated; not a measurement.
{"formula": "KSb(NO3)F3", "space_group": "Pbca", "property": "electric field gradients and quadrupole couplings", "method": {"name": "r²SCAN", "program": "dft", "known_error": "In our tests on 74 crystals, 83 quadrupole couplings of various elements lay typically 10% from the measured ones, and within 25% four times in five, though small ones can be far off."}, "notes": ["The gradients are for atoms at rest. Vzz is the tensor's principal value of largest size. A coupling is the size of eQVzz/h, for the isotope's tabulated quadrupole moment Q (Stone, IAEA, INDC(NDS)-0833, 2021). A site's number counts its element's sites in the structure's order.", "Spin–orbit coupling is left out, which can move the gradients at and beside Sb. In our tests it moved some heavy elements' by next to nothing, and Bi's in Bi₂Se₃ by over half.", "The remaining notes are on the crystal's structure and ground state.", "The gap in r²SCAN is typically 20 to 30% too narrow, by our tests."], "caution": "Some of these results are doubtful; see the notes after them.", "values": {"sites": {"K": {"Vzz_1e21_V_per_m2": 0.79, "asymmetry": 0.99, "isotope": "39K", "quadrupole_coupling_size_MHz": 1.15, "highest_NQR_line_MHz": 0.662}, "Sb": {"Vzz_1e21_V_per_m2": -34.7, "asymmetry": 0.02, "Vzz_axis": "at 49° to its shortest bond (to F)", "isotope": "121Sb", "quadrupole_coupling_size_MHz": 456, "highest_NQR_line_MHz": 137}, "N": {"Vzz_1e21_V_per_m2": 0.66, "asymmetry": 0.48, "isotope": "14N", "quadrupole_coupling_size_MHz": 0.327, "highest_NQR_line_MHz": 0.284}, "O1": {"Vzz_1e21_V_per_m2": 21.3, "asymmetry": 0.91, "isotope": "17O", "quadrupole_coupling_size_MHz": 13.2, "highest_NQR_line_MHz": 3.54}, "O2": {"Vzz_1e21_V_per_m2": 21.6, "asymmetry": 0.5, "isotope": "17O", "quadrupole_coupling_size_MHz": 13.4, "highest_NQR_line_MHz": 3.83}, "O3": {"Vzz_1e21_V_per_m2": 20.8, "asymmetry": 0.95, "isotope": "17O", "quadrupole_coupling_size_MHz": 12.9, "highest_NQR_line_MHz": 3.43}, "F1": {"Vzz_1e21_V_per_m2": 10.0, "asymmetry": 0.06}, "F2": {"Vzz_1e21_V_per_m2": 11.6, "asymmetry": 0.1}, "F3": {"Vzz_1e21_V_per_m2": 11.5, "asymmetry": 0.12}}}, "structure": {"cell": {"a": 7.867, "b": 18.039, "c": 7.859}, "sites": [["K", "8c", 0.0758, 0.1848, 0.0761], ["Sb", "8c", 0.0738, 0.1071, 0.5503], ["N", "8c", 0.1295, 0.0045, 0.1426], ["O", "8c", 0.0238, 0.0395, 0.2286], ["O", "8c", 0.1508, 0.5647, 0.6721], ["O", "8c", 0.2123, 0.0346, 0.0277], ["F", "8c", 0.0829, 0.6843, 0.039], ["F", "8c", 0.1229, 0.1795, 0.7286], ["F", "8c", 0.2373, 0.1577, 0.4034]], "relaxed_in": "r²SCAN", "starting_structure": "a measured one from the Crystallography Open Database"}, "ground_state": {"method": "r²SCAN", "program": "dft", "energy_above_hull_meV_per_atom": 115, "magnetic_order": "none"}, "notes_on_the_results": {"notes": ["Among the atoms of Sb, Vzz lies along 4 different directions.", "By Löwdin's projections, Sb's p orbital along the axis of Vzz holds 0.67 electrons, and the two across it 0.43 each on average. These counts move charge from anions to cations, so they compare only between sites with like neighbours, and to about 0.03 electron. In our tests such counts followed large changes of a gradient, but not always those of about 10%.", "Where the asymmetry is near 1, Vzz's sign and axis say little."]}, "run_times": {"this_property": ["r²SCAN single point with electric field gradients (72 atoms, 32 k-points): 54 s on 16 vCPUs (Intel Xeon).", "r²SCAN single point (72 atoms, 32 k-points): 93 s on 16 vCPUs (Intel Xeon).", "Together these used 39 vCPU-minutes."]}}